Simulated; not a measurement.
{"formula": "KMo2O2Cl7", "space_group": "C2/c", "property": "relaxed structure and formation energy", "method": {"name": "r²SCAN+U+rVV10 (U = 2.7 eV on Mo)", "program": "dft", "known_error": "On oxides and halides with a U in our tests, it missed measured formation enthalpies by 0.03 eV per atom and volumes by 2% on average. Its competing phases and elements may have used any of our builds. Put on one zero, their energies agreed within 0.13 meV per atom in nine of ten, but about one magnetic run in fifty ended in another state."}, "notes": ["A learned potential took the relaxation's first steps, and DFT finished it. No distortion of lower symmetry was looked for, except any that an order of spins or orbitals brings, so the crystal may be unstable against one.", "The energies of the metals with a U, and of O₂, F₂ and Cl₂, each have a shift that is fitted to measured formation enthalpies.", "A label such as Cl1 counts that element's sites, in the structure's order.", "The formation energy is relative to bcc K, Mo's fitted energy, O₂'s fitted energy and Cl₂'s fitted energy.", "Our list of phases has no other structure of this formula, so none was compared.", "r²SCAN+U+rVV10 can choose the wrong magnetic order, or give one to a crystal that really has none.", "A U can give moments to a compound with one d electron that really has none, as it does the metal SrVO₃, and VO₂, whose ions really pair."], "caution": "Some of these results are doubtful; see the notes after them.", "structure": {"cell": {"a": 10.948, "b": 11.439, "c": 10.179, "beta": 110.25}, "sites": [["K", "4e", 0, 0.0842, 0.25], ["Mo", "8f", 0.1167, 0.2592, 0.6621], ["O", "8f", 0.2422, 0.171, 0.2919], ["Cl", "4e", 0, 0.5908, 0.25], ["Cl", "8f", 0.0108, 0.322, 0.4334], ["Cl", "8f", 0.1352, 0.1632, 0.8793], ["Cl", "8f", 0.1621, 0.0791, 0.5815]], "relaxed_in": "r²SCAN+U+rVV10 (U = 2.7 eV on Mo)", "before_relaxation": {"source": "a calculated one from the Materials Project", "space_group": "C2/c", "cell": {"a": 11.395, "b": 11.964, "c": 10.688, "beta": 108.88}, "sites": [["K", "4e", 0, 0.0908, 0.25], ["Mo", "8f", 0.112, 0.2576, 0.6623], ["O", "8f", 0.249, 0.1754, 0.2947], ["Cl", "4e", 0, 0.5968, 0.25], ["Cl", "8f", 0.0139, 0.32, 0.4454], ["Cl", "8f", 0.1283, 0.1661, 0.8717], ["Cl", "8f", 0.1546, 0.0844, 0.5816]]}}, "values": {"formation_energy_eV_per_atom": -1.451, "energy_above_hull_meV_per_atom": 7, "band_gap_eV": 2.55, "gap_is_direct": true, "least_direct_gap_eV": 2.55, "density_g_per_cm3": 2.84, "volume_Å3_per_atom": 24.92, "magnetic_order": "ferromagnetic", "kind_of_order_is_decided_in_this_method": false, "net_moment_μB_per_formula_unit": 2.0, "dimensions_of_bonding": 3, "is_polar": false, "nearest_neighbours_Å": {"Mo–O": 1.66, "Mo–Cl": 2.33, "K–O": 2.72}, "neighbours": {"K": "2 O at 2.72 Å (137° apart) and 8 Cl at 3.22 to 3.42 Å", "Mo": "1 O at 1.66 Å and 5 Cl (4 at 2.33 to 2.48 and 1 at 2.86 Å) [MoOCl₅ octahedron, uneven bonds, angles 74 to 103°]", "O": "1 Mo at 1.66 Å and 1 K at 2.72 Å", "Cl1": "2 Mo at 2.48 Å (93° apart)", "Cl2": "1 Mo at 2.33 Å and 1 K at 3.28 Å", "Cl3": "2 Mo at 2.41 and 2.86 Å (85° apart) and 1 K at 3.25 Å", "Cl4": "1 Mo at 2.34 Å and 2 K at 3.22 and 3.42 Å"}, "shortest_distances_of_other_pairs_Å": {"Mo–Mo": 3.59}, "lowest_mixture_of_other_formulas": [{"formula": "KMoOCl4", "space_group": "P2_1/c", "share_of_atoms": 0.583, "formation_energy_eV_per_atom": -1.595, "structure_is_from": "the Materials Project"}, {"formula": "MoOCl3", "space_group": "P-42_1m", "share_of_atoms": 0.417, "formation_energy_eV_per_atom": -1.267, "structure_is_from": "our own calculations"}], "energy_above_that_mixture_meV_per_atom": 7}, "notes_on_the_results": {"notes": ["The hull is built from a list of measured and predicted phases of these elements, in the same method. Most of those were relaxed by a learned potential and then loosely by DFT, which in a few left the potential's cell as it was. Where a further search of such a phase's structure and magnetic order ended lower and lowers the hull, that result counts.", "The lowest orders that were compared lie within 1 meV per magnetic atom of each other, so in this method the crystal would order only below about 10 K, if at all, unless other pairs of spins couple more strongly.", "Through its 1 O and 5 Cl, Mo shares a face with 1 Mo. That count leaves out K.", "The magnetic order is undecided, since the lowest states are too close to rank with confidence.", "The gap depends on the order: in r²SCAN+U+rVV10 and on the same k-points, another state, with opposed spins and no net moment, has a gap that is 0.10 eV wider.", "Occupations of the d shells' natural orbitals, out of 1 for each spin, with U = 2.7 eV on Mo: Mo, majority 0.98, 0.44, 0.42, 0.40, 0.39 and minority 0.41, 0.40, 0.34, 0.32, 0.17.", "The electrons with a U may settle in several states, and this is the lowest that a search found in this cell.", "The band gap is direct, at the zone-boundary point k = (0, 1, 0). Both edges of the gap belong to the majority spin. The valence bands are as high at a point near k = (0.5, 0, 0.33), to within 0.01 eV. Here k is in the reciprocal axes of the conventional cell.", "The gap in r²SCAN+U+rVV10 may be too narrow, but a U on Mo or W can also open a gap in a crystal that is really a metal."]}, "run_times": {"relaxation_and_ground_state": ["r²SCAN+U+rVV10 single point, 22 runs (spin-polarised): from 9 s (24 atoms, 18 k-points, light settings) to 82 s (24 atoms, 96 k-points) on 16 vCPUs (AMD EPYC), summing to 9.2 min.", "r²SCAN+U+rVV10 single point (24 atoms, 18 k-points, light settings): 11 s on 4 vCPUs (AMD EPYC).", "r²SCAN+U+rVV10 search for the lowest filling of the orbitals, 2 runs (24 atoms, 9 k-points, spin-polarised, light settings): 38 s to 1.7 min each on 4 vCPUs (AMD EPYC).", "r²SCAN+U+rVV10 relaxation (24 atoms, 18 k-points, spin-polarised, 7 steps): 21 s on 16 vCPUs (AMD EPYC).", "r²SCAN+U+rVV10 single point with band energies, 3 runs (24 atoms, 96 k-points, spin-polarised): from 29 s (bands at 10 k-points) to 49 s (bands at 48 k-points) on 16 vCPUs (AMD EPYC), summing to 2.0 min.", "Together these used 3.2 vCPU-hours."]}}